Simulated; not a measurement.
{"formula": "TiOBr", "space_group": "Pmmn", "property": "formation and cohesive energy", "units": {"formation energy": "eV per atom", "cohesive energy": "eV per atom"}, "notes": ["The measured volume is a single paper's, mostly at room temperature, and other papers' can differ from it by 1 or 2%.", "These energies are for 0 K, without zero-point motion, and without spin–orbit coupling unless their method names it.", "The starting structure is a measured one from the Crystallography Open Database, with 6 atoms in the primitive cell.", "The ground states with a U are in r²SCAN+U+rVV10 (U = 1.4 eV on Ti).", "Each ground state has the lowest of a few collinear magnetic orders, which needn't be the real crystal's.", "A method without structure_from relaxed the crystal itself. Its time sums all of its runs on this crystal, with any search of magnetic orders. A method with structure_from starts from that ground state, whose runs its time leaves out, and so does one with relaxed_again_from, which then relaxes the crystal by its own method. Runs on elements and free atoms, which many crystals share, are mostly left out too. Machines differ, so like runs' times can differ severalfold. K-points are counted before symmetry."], "notes_on_several_methods": [{"methods": ["BLYP", "revPBE", "RPBE", "BEEF-vdW", "vdW-DF2"], "note": "The ground state's runs didn't search the filling of the open d or f shell, so a state of lower energy, perhaps with a gap, may have been missed."}], "caution": "Some of these results are doubtful; see the notes after them.", "calculated": {"the local density approximation": [{"method": "LDA", "program": "our DFT code", "notes": ["Its PAW files were made for PBE, and in tests two programs' LDA formation energies typically differed by 0.01 eV per atom, and by 0.02 in oxides."], "values": {"formation energy": -2.366}, "volume_above_measured_percent": -10.5, "magnetic_order": "none", "vCPU_hours": 0.19, "longest_run": "Our DFT code, LDA relaxation (6 atoms, 144 k-points, spin-polarised, 11 steps): 19 s on 4 vCPUs (AMD EPYC)"}], "GGAs": [{"method": "BLYP", "program": "our DFT code", "caution": "Some of these results are doubtful; see the notes after them.", "values": {"formation energy": -2.226}, "volume_above_measured_percent": 81.7, "magnetic_order": "antiferromagnetic", "vCPU_hours": 1.7, "longest_run": "Our DFT code, BLYP relaxation (6 atoms, 336 k-points, 28 steps): 62 s on 4 vCPUs (AMD EPYC)", "notes_on_the_results": {"notes": ["Its layers, chains or molecules are all but unbound in this functional, so its volume probably depends on where the relaxation stopped."]}}, {"method": "PBE", "program": "VASP 6.6.1", "caution": "Some of these results are doubtful; see the notes after them.", "values": {"formation energy": -2.139}, "volume_above_measured_percent": 12.7, "magnetic_order": "none, undecided"}, {"method": "PBE", "program": "our DFT code", "caution": "Some of these results are doubtful; see the notes after them.", "values": {"formation energy": -2.136}, "volume_above_measured_percent": 11.5, "magnetic_order": "none", "vCPU_hours": 0.42, "longest_run": "Our DFT code, PBE relaxation (6 atoms, 704 k-points, spin-polarised, 9 steps): 43 s on 16 vCPUs (AMD EPYC)"}, {"method": "PBEsol", "program": "our DFT code", "values": {"formation energy": -2.204}, "volume_above_measured_percent": -2.8, "magnetic_order": "none", "vCPU_hours": 0.22, "longest_run": "Our DFT code, PBEsol relaxation (6 atoms, 144 k-points, spin-polarised, 11 steps): 20 s on 4 vCPUs (AMD EPYC)"}, {"method": "PBEsol", "program": "VASP 6.6.1", "values": {"formation energy": -2.21}, "volume_above_measured_percent": -3.2, "magnetic_order": "none"}, {"method": "revPBE", "program": "our DFT code", "caution": "Some of these results are doubtful; see the notes after them.", "values": {"formation energy": -2.036}, "volume_above_measured_percent": 32.3, "magnetic_order": "antiferromagnetic, undecided", "vCPU_hours": 7.8, "longest_run": "Our DFT code, revPBE relaxation (24 atoms, 72 k-points, spin-polarised, 12 steps): 4.3 min on 16 vCPUs (Intel Xeon)", "notes_on_the_results": {"notes": ["Its relaxed structure has space group P-1.", "Its layers, chains or molecules are all but unbound in this functional, so its volume probably depends on where the relaxation stopped."]}}, {"method": "RPBE", "program": "our DFT code", "caution": "Some of these results are doubtful; see the notes after them.", "values": {"formation energy": -2.022}, "volume_above_measured_percent": 22.6, "magnetic_order": "antiferromagnetic, undecided", "vCPU_hours": 3.7, "longest_run": "Our DFT code, RPBE relaxation (24 atoms, 81 k-points, spin-polarised, 19 steps): 2.8 min on 16 vCPUs (Intel Xeon)", "notes_on_the_results": {"notes": ["Its layers, chains or molecules are all but unbound in this functional, so its volume probably depends on where the relaxation stopped."]}}], "GGAs with dispersion forces": [{"method": "BEEF-vdW", "program": "VASP 6.6.1", "values": {"formation energy": -2.126}, "volume_above_measured_percent": 7.7, "magnetic_order": "ferromagnetic"}, {"method": "optB86b-vdW", "program": "VASP 6.6.1", "values": {"formation energy": -2.255}, "volume_above_measured_percent": -4.7, "magnetic_order": "none"}, {"method": "optB88-vdW", "program": "VASP 6.6.1", "values": {"formation energy": -2.311}, "volume_above_measured_percent": -3.4, "magnetic_order": "none"}, {"method": "PBE+D3", "program": "our DFT code", "values": {"formation energy": -2.127}, "volume_above_measured_percent": -5.6, "magnetic_order": "none", "vCPU_hours": 0.2, "longest_run": "Our DFT code, PBE+D3 relaxation (6 atoms, 144 k-points, spin-polarised, 10 steps): 13 s on 4 vCPUs (AMD EPYC)"}, {"method": "rev-vdW-DF2", "program": "VASP 6.6.1", "values": {"formation energy": -2.249}, "volume_above_measured_percent": -4.4, "magnetic_order": "none"}, {"method": "revPBE+D3", "program": "our DFT code", "values": {"formation energy": -2.04}, "volume_above_measured_percent": -7.9, "magnetic_order": "none", "vCPU_hours": 0.2, "longest_run": "Our DFT code, revPBE+D3 relaxation (6 atoms, 336 k-points, 12 steps): 19 s on 4 vCPUs (AMD EPYC)"}, {"method": "rVV10", "program": "VASP 6.6.1", "values": {"formation energy": -2.222}, "volume_above_measured_percent": -2.4, "magnetic_order": "none"}, {"method": "vdW-DF-cx", "program": "VASP 6.6.1", "values": {"formation energy": -2.229}, "volume_above_measured_percent": -5.2, "magnetic_order": "none"}, {"method": "vdW-DF2", "program": "VASP 6.6.1", "values": {"formation energy": -2.329}, "volume_above_measured_percent": 7.8, "magnetic_order": "antiferromagnetic, undecided"}, {"method": "vdW-DF3-opt2", "program": "VASP 6.6.1", "values": {"formation energy": -2.27}, "volume_above_measured_percent": -5.4, "magnetic_order": "none"}], "meta-GGAs": [{"method": "LAK", "program": "VASP 6.6.1", "values": {"formation energy": -2.417}, "volume_above_measured_percent": 3.4, "magnetic_order": "antiferromagnetic", "notes_on_the_results": {"notes": ["Its formation energy is from ω-Ti (space group P6/mmm, ferrimagnetic in LAK, unlike the real metal; LAK puts this form 16 meV per atom lower than hcp Ti), O₂ molecules and solid Br₂ (space group Cmce)."]}}, {"method": "MS2", "program": "VASP 6.6.1", "values": {"formation energy": -2.297}, "volume_above_measured_percent": 5.9, "magnetic_order": "antiferromagnetic"}, {"method": "revTPSS", "program": "VASP 6.6.1", "notes": ["In our tests this functional took one or more elements, which it isn't run on, to energies that seem too low by over 0.1 eV per atom. A compound could do the same."], "caution": "Some of these results are doubtful; see the notes after them.", "values": {"formation energy": -2.188}, "volume_above_measured_percent": 19.6, "magnetic_order": "none"}, {"method": "r²SCAN", "program": "our DFT code", "values": {"formation energy": -2.399, "cohesive energy": 5.35}, "volume_above_measured_percent": 3.4, "magnetic_order": "antiferromagnetic", "vCPU_hours": 1.9, "longest_run": "Our DFT code, r²SCAN relaxation (12 atoms, 360 k-points, spin-polarised, 6 steps): 57 s on 16 vCPUs (Intel Xeon)", "notes_on_the_results": {"notes": ["Its formation energy is from ω-Ti (space group P6/mmm, lower in r²SCAN than its usual form), O₂ molecules and solid Br₂ (space group Cmce)."]}}, {"method": "r²SCAN", "program": "VASP 6.6.1", "values": {"formation energy": -2.412, "cohesive energy": 5.34}, "volume_above_measured_percent": 3.3, "magnetic_order": "antiferromagnetic", "notes_on_the_results": {"notes": ["Its formation energy is from ω-Ti (space group P6/mmm, lower in r²SCAN than its usual form), O₂ molecules and solid Br₂ (space group Cmce)."]}}, {"method": "r²SCAN+D3", "program": "our DFT code", "values": {"formation energy": -2.391}, "volume_above_measured_percent": -1.0, "magnetic_order": "antiferromagnetic", "vCPU_hours": 1.8, "longest_run": "Our DFT code, r²SCAN+D3 single point with band energies (12 atoms, 400 k-points, bands at 169 k-points, spin-polarised): 30 s on 16 vCPUs (AMD EPYC)"}, {"method": "r²SCAN+D4", "program": "our DFT code", "values": {"formation energy": -2.425}, "volume_above_measured_percent": 0.5, "magnetic_order": "antiferromagnetic", "vCPU_hours": 2.4, "longest_run": "Our DFT code, r²SCAN+D4 single point with band energies (12 atoms, 400 k-points, bands at 181 k-points, spin-polarised): 70 s on 16 vCPUs (Intel Xeon)"}, {"method": "r²SCAN+rVV10", "program": "our DFT code", "values": {"formation energy": -2.418, "cohesive energy": 5.5}, "volume_above_measured_percent": -0.9, "magnetic_order": "antiferromagnetic", "vCPU_hours": 1.8, "longest_run": "Our DFT code, r²SCAN+rVV10 single point with band energies (12 atoms, 396 k-points, bands at 169 k-points, spin-polarised): 34 s on 16 vCPUs (Intel Xeon)", "notes_on_the_results": {"notes": ["Its formation energy is from ω-Ti (space group P6/mmm, lower in r²SCAN+rVV10 than its usual form), O₂ molecules and solid Br₂ (space group Cmce)."]}}, {"method": "SCAN", "program": "VASP 6.6.1", "values": {"formation energy": -2.411}, "volume_above_measured_percent": 2.7, "magnetic_order": "antiferromagnetic", "notes_on_the_results": {"notes": ["Its formation energy is from ω-Ti (space group P6/mmm, ferrimagnetic in SCAN, unlike the real metal; SCAN puts this form 27 meV per atom lower than hcp Ti), O₂ molecules and solid Br₂ (space group Cmce)."]}}], "functionals with a Hubbard U": [{"method": "r²SCAN+U+rVV10", "program": "our DFT code", "is_fitted_to_such_measurements": true, "notes": ["The reference energies of O₂, F₂, Cl₂ and each metal with a U, and most values of U, were fitted to measured formation enthalpies, which may have included this crystal's."], "values": {"formation energy": -2.435}, "volume_above_measured_percent": 0.5, "magnetic_order": "antiferromagnetic", "vCPU_hours": 1.4, "longest_run": "Our DFT code, r²SCAN+U+rVV10 search for the lowest filling of the orbitals (6 atoms, 30 k-points, spin-polarised, light settings): 1.7 min on 4 vCPUs (AMD EPYC)"}], "hybrid functionals": [{"method": "HSE06", "program": "our DFT code", "values": {"formation energy": -2.432}, "volume_above_measured_percent": 11.9, "magnetic_order": "antiferromagnetic, undecided", "vCPU_hours": 5.4, "longest_run": "Our DFT code, HSE06 relaxation (12 atoms, 54 k-points, spin-polarised, 9 steps): 3.6 min on 16 vCPUs (AMD EPYC)", "notes_on_the_results": {"notes": ["Its formation energy is from ω-Ti (space group P6/mmm, ferrimagnetic in the lowest state that our search found in HSE06, unlike the real metal; HSE06 puts this form 38 meV per atom lower than hcp Ti), O₂ molecules and solid Br₂ (space group Cmce)."]}}, {"method": "HSE06+D3", "program": "our DFT code", "values": {"formation energy": -2.385}, "volume_above_measured_percent": -3.7, "magnetic_order": "antiferromagnetic", "vCPU_hours": 4.2, "longest_run": "Our DFT code, HSE06+D3 single point (12 atoms, 54 k-points, spin-polarised): 2.5 min on 16 vCPUs (Intel Xeon)", "notes_on_the_results": {"notes": ["Its formation energy is from ω-Ti (space group P6/mmm, ferrimagnetic in the lowest state that our search found in HSE06+D3, unlike the real metal; HSE06+D3 puts this form 37 meV per atom lower than hcp Ti), O₂ molecules and solid Br₂ (space group Cmce)."]}}, {"method": "HSEsol", "program": "our DFT code", "values": {"formation energy": -2.461}, "volume_above_measured_percent": 1.9, "magnetic_order": "antiferromagnetic", "vCPU_hours": 9.8, "longest_run": "Our DFT code, HSEsol relaxation (12 atoms, 54 k-points, spin-polarised, 6 steps): 14 min on 16 vCPUs (Intel Xeon)", "notes_on_the_results": {"notes": ["Its formation energy is from ω-Ti (space group P6/mmm, ferrimagnetic in the lowest state that our search found in HSEsol, unlike the real metal; HSEsol puts this form 27 meV per atom lower than hcp Ti), O₂ molecules and solid Br₂ (space group Cmce)."]}}, {"method": "r²SCAN0", "program": "our DFT code", "values": {"formation energy": -2.642}, "volume_above_measured_percent": 3.2, "magnetic_order": "antiferromagnetic", "vCPU_hours": 5.3, "longest_run": "Our DFT code, r²SCAN0 single point (12 atoms, 54 k-points, spin-polarised): 3.4 min on 16 vCPUs (AMD EPYC)", "notes_on_the_results": {"notes": ["Its formation energy is from ω-Ti (space group P6/mmm, ferrimagnetic in the lowest state that our search found in r²SCAN0, unlike the real metal; r²SCAN0 puts this form 99 meV per atom lower than hcp Ti), O₂ molecules and solid Br₂ (space group Cmce)."]}}]}, "without_a_value": [{"methods": ["AM05 in VASP", "r²SCAN in ABINIT"], "why": "It gave no result. The electrons did not reach self-consistency."}, {"methods": ["r²SCAN-L in VASP"], "why": "Our set-up doesn't run it."}, {"methods": ["OFR2 in VASP"], "why": "Our set-up doesn't run it."}], "notes_on_the_results": {"notes_on_several_methods": [{"methods": ["BLYP", "PBE", "RPBE", "revTPSS"], "note": "Its relaxation moved far from the starting structure, so its bonding may differ from the real crystal's."}]}}